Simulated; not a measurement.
{"formula": "Y4Sn3", "space_group": "I-43d", "property": "plasma frequency and Fermi velocity", "method": {"name": "r²SCAN", "program": "The DFT code and BoltzTraP2 26.3.1", "known_error": "In our tests on 28 metals, its plasma frequencies missed the measured ones by 13% in the median and were mostly too high, most of all in the magnets Fe and FeSn, at 1.7 and 2.6 times the measured."}, "notes": ["BoltzTraP2 interpolated the bands from 145 irreducible k-points. The sums over the Fermi surface are at 300 K, without spin–orbit coupling. The plasma frequency is Drude's, unscreened. All electrons are taken to have one mean free path λ, which isn't calculated. Correlations that make electrons heavier are left out."], "caution": "Some of these results are doubtful; see the notes after them.", "values": {"plasma_frequency_eV": 0.63, "rms_fermi_velocity_1e5_m_per_s": 2.35, "resistivity_times_mean_free_path_1e-16_ohm_m2": 397}, "structure": {"cell": {"a": 9.3}, "sites": [["Y", "16c", 0.0699, 0.0699, 0.0699], ["Sn", "12a", 0.375, 0, 0.25]], "relaxed_in": "r²SCAN", "starting_structure": "a calculated one from the Open Quantum Materials Database"}, "ground_state": {"method": "r²SCAN", "program": "dft", "energy_above_hull_meV_per_atom": 0, "magnetic_order": "none"}, "notes_on_the_results": {"notes": ["On their own k-mesh, these sums have 0.078 states per eV and atom at the Fermi level.", "In this method it has few carriers, whose number rests on a slight overlap of the bands, so these figures are only rough.", "The remaining notes are on the crystal's structure and ground state.", "The ground state's bands, in r²SCAN, touch or overlap only slightly, and that functional can close a real gap."]}, "run_times": {"this_property": ["r²SCAN single point with band energies, 2 runs (14 atoms, 5×5×5 k-mesh): 17 s (bands at 16 k-points) and 32 s (bands at 29 k-points) on 4 vCPUs (AMD EPYC).", "r²SCAN single point with band energies, 5 runs (14 atoms, 5×5×5 k-mesh): from 17 s (bands at 70 k-points) to 54 s (bands at 320 k-points) on 16 vCPUs (AMD EPYC), summing to 3.1 min.", "BoltzTraP2, band interpolation and Boltzmann transport, 4 runs (14 atoms, 9 bands): from 2 s (16 irreducible k-points) to 3 s (145 irreducible k-points) on 4 vCPUs (AMD EPYC), summing to 10 s.", "Together these used 54 vCPU-minutes."]}}